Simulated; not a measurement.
{"fragment": "CH3CCHCCH3", "formula": "C5H7", "covered_by": "O*, 16 in the cell, or 10.9 a nm²", "face": "θ-CuAl₂(001)", "about": "Part of a network of reactions for the thermal atomic layer deposition of CuAl2 on itself. The slab was cut from the crystal at rev-vdW-DF2's lattice (a = 6.044, c = 4.870 Å), and is 7.1 Å thick, with its lowest 55% of atoms held and Al outermost. In rev-vdW-DF2 it had the lowest surface energy of 29 endings of 9 low-index faces that aren't polar, each in its smallest cell, at chemical potentials midway between those of the film's equilibria with its two neighbouring solids. In rev-vdW-DF2's tests of this slab with Cl, CO and an adatom, a finer k-mesh than the energies' moved an energy of adsorption by up to 0.07 eV (5.8%), a wider cell (where the site was the same) by 0.02 eV (1.8%), and more held layers by 0.10 eV (8.0%), where the percentages are of those energies' mean size. The film is taken to be this form of the crystal, though it may grow in another, or be amorphous.", "method": "Plane-wave PAW DFT in our DFT code. rev-vdW-DF2 made the structures and vibrations, from starts that learned potentials proposed, and r²SCAN+rVV10, optB88-vdW and RPBE are single points on those structures. optB88-vdW is close kin to rev-vdW-DF2, so their agreement shows little. RPBE has no dispersion, so it binds large fragments too weakly, to the slab and to each other. A star marks what is adsorbed. Energies are electronic, with no zero-point energy unless they say so. PET-MAD ran with D3 dispersion. The slab is Al64Cu24, with its lowest 48 atoms held, in a cell of 1.46 nm² by 25 Å, with a dipole correction. Its k-mesh is 3×3 for structures and 3×3 for energies, which are extrapolated from a Gaussian smearing of 0.2 eV. Each energy had a search for lower electronic states. rev-vdW-DF2's also tested for a magnet, and the other methods have spin only where it found one. In a bond or a structure the slab's atoms are marked (s) and the layer's (l), and z is from the slab's highest atom under the layer alone. Atoms count as bonded within 1.22 times the sum of their covalent radii plus 0.1 Å, and hollows of different stacking aren't told apart. Wavenumbers are with the slab held still, so by the reduced mass the stretch of a bond to one of its atoms is too low, by up to about half where that atom is much the lighter. The layer is held still too, so the stretch of a heavy atom's bond to one of its light atoms can be several times too low. The layer's copies are spectators, and whatever the equation names is added to them. Every structure has that same count, which stay whole on the slab but are arranged anew, and its energy is taken against the layer alone, as its own search arranged it, which needn't be the lowest way. What is added can squeeze the spectators into the rest of a small cell, which can cost more than on a wide face at this coverage. Only a metal atom that is added, bare or in a complex, may bond to spectators, and not if one of its ligands is their like. Any other bond to one counts as another species, and so as another step. Whether such a layer would form, or last at a process's temperature, isn't tested here.", "the_layer_alone_in_rev-vdW-DF2": {"copies_by_their_bonds": {"O to 3 Al": 11, "O to 2 Al": 4, "O to 2 Al and 1 Cu": 1}, "it_rebuilds_the_face": "It moves atoms of the slab by up to about 1.8 Å."}, "known_errors": ["Against 9 binding energies of H, O and small molecules on Ru, Rh and Ir, derived from measurements, the mean absolute error was 0.33 eV (29% of the mean size) in rev-vdW-DF2, 0.49 (43%) in r²SCAN+rVV10, 0.33 (29%) in optB88-vdW and 0.29 (25%) in RPBE. In rev-vdW-DF2, all of them were too strong. RPBE's error is mostly that of NH₃ and two alkanes, which it binds too weakly or not at all. In rev-vdW-DF2, 7 differences between them of over 0.2 eV (0.61 on average) were 25% off, and 100% had the right sign. So rev-vdW-DF2 missed our pass mark (0.2 eV and 25%, with differences under 50% off and 85% right in sign). Trends between faces are barely tested. No measured case had a halogen, a precursor or a large ligand, or was on Mo or a compound.", "That check is of clean faces. Among spectators only two values were checked, water's binding among O on Ru and CO's barrier to burning among O on Rh (with 0.44 of a layer, against the measured 0.5), and the mean absolute error was 0.18 eV (20% of the mean size) in rev-vdW-DF2, 0.33 (37%) in r²SCAN+rVV10, 0.18 (21%) in optB88-vdW and 0.27 (30%) in RPBE. These are too few for a pass.", "A lower arrangement may exist. A fragment that is no step's reactant has seldom had such a start.", "Of 161 random states and tops on covered faces, a search twice as long from another seed found one lower by over 0.1 eV for 29 (18%), by 1.12 eV at most, and only a higher one for 25. It found one for 1 of the 2 that had none.", "In 14 random cases with no spin in the narrower cells, VASP's r²SCAN+rVV10 gave the saddles' heights over their two ends within 0.008 eV of this program's on average (1.0% of their mean size), and 0.04 eV at worst."], "search": "The learned potential PET-MAD relaxed 56 starts, and then 32 changes to the lowest. Some were set aside, as it broke up (4 starts); one of the slab's atoms left its site (3 starts); it bonded to a spectator (1 start). Another learned potential relaxed the lowest again. DFT relaxed 4 of the proposed structures.", "reaction": "5 CH4(g) → CH3CCHCCH3* + 6.5 H2(g)", "its_energy_eV": {"covered": {"rev-vdW-DF2": 4.97, "r²SCAN+rVV10": 5.42, "optB88-vdW": 4.67, "RPBE": 6.57, "range": "1.90 eV, 35% of their mean size (0.75 eV without RPBE)", "signs": "agree"}, "clean": {"rev-vdW-DF2": 4.26, "r²SCAN+rVV10": 4.89, "optB88-vdW": 4.06, "RPBE": 5.62}}, "rise_from_the_clean_face_eV": {"rev-vdW-DF2": 0.72, "r²SCAN+rVV10": 0.52, "optB88-vdW": 0.6, "RPBE": 0.96, "range": "0.44 eV, 63% of their mean size (0.20 eV without RPBE)", "signs": "agree"}, "in_rev-vdW-DF2": {"bonded": "C to 2 Al; C to 1 Al", "bonded_on_the_clean_face": "C to 2 Al (×2)", "bonds_to_the_slab_Å": {"C5–Al(s)": [2.0, 2.02], "C8–Al(s)": [1.95]}, "own_bonds_Å": {"C1–C5": 1.54, "C5–C6": 1.49, "C6–C8": 1.37, "C8–C9": 1.52}, "bader_charge_e": -2.07, "bader_charges_e": {"C1": 0.03, "C5": -1.23, "C6": -0.08, "C8": -0.71, "C9": 0.02}, "work_function_eV": {"the_layer_alone": 4.5, "with_it": 4.57}, "to_the_nearest_spectators_Å": ["H10–O(l) 2.65", "H4–O(l) 2.78", "C5–O(l) 3.01"], "structure_Å": "C1 0.00 0.00 1.98; H2 0.75 0.42 2.68; H3 -0.80 -0.45 2.59; H4 0.49 -0.83 1.44; C5 -0.56 1.09 1.04; C6 -0.95 2.30 1.81; H7 -0.32 2.45 2.71; C8 -1.91 3.26 1.61; C9 -1.99 4.41 2.60; H10 -1.81 5.38 2.11; H11 -1.24 4.31 3.40; H12 -2.98 4.47 3.07; Al(s) 0.81 1.83 -0.25; Al(s) -1.73 0.49 -0.47; Al(s) -3.18 3.26 0.12; O(l) -0.57 6.11 -0.11; O(l) 1.36 -2.96 -0.12; O(l) -1.30 -1.39 -0.51"}, "doubts": ["Some of these results are doubtful; see the notes after them."], "notes_on_the_results": {"doubts": ["CH3CCHCCH3*, with the layer, moves an atom of the slab by about 1.9 Å, so it doesn't simply lie on the face as that was cut."]}, "run_times": ["a search for a fragment's layers with the learned potential PET-MAD (120 atoms): 2,505 s on 16 vCPUs (AMD EPYC).", "anneals by molecular dynamics, and relaxations with a learned potential, and not DFT (104 atoms): 102 s on one shared H100.", "relaxations with a learned potential, and not DFT, 2 runs (104 to 116 atoms): 1 to 2 s each on one shared H100.", "rev-vdW-DF2 relaxation of a slab in our DFT code, 9 runs (104 to 116 atoms): 111 to 1,230 s each on 16 vCPUs (AMD EPYC, Intel Xeon).", "rev-vdW-DF2 single point on a slab in our DFT code, with a search for lower electronic states, 4 runs (104 to 116 atoms): 46 to 368 s each on 16 vCPUs (AMD EPYC).", "a search for a fragment's poses with the learned potential PET-MAD (100 atoms): 686 s on 16 vCPUs (Intel Xeon).", "a search for a fragment's poses among spectators with the learned potential PET-MAD (116 atoms): 587 s on 16 vCPUs (AMD EPYC).", "r²SCAN+rVV10 single point on a slab in our DFT code, with a search for lower electronic states, 2 runs (104 to 116 atoms): 159 to 506 s each on 16 vCPUs (AMD EPYC, Intel Xeon).", "optB88-vdW single point on a slab in our DFT code, with a search for lower electronic states, 2 runs (104 to 116 atoms): 53 to 68 s each on 16 vCPUs (AMD EPYC).", "RPBE single point on a slab in our DFT code, with a search for lower electronic states, 2 runs (104 to 116 atoms): 34 to 69 s each on 16 vCPUs (AMD EPYC, Intel Xeon).", "rev-vdW-DF2 force constants of an adsorbate by finite differences in our DFT code, 2 runs (116 atoms): 1,138 to 1,860 s each on 16 vCPUs (AMD EPYC, Intel Xeon)."]}